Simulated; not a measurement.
{"formula": "Mg3Sn(CO3)4", "space_group": "R32", "property": "spin–orbit splittings at the band edges", "method": {"name": "r²SCAN with spin–orbit coupling", "program": "dft", "known_error": "In our tests on 11 semiconductors with no atom heavier than tellurium, r²SCAN's split-off energies were typically 5% under the measured ones (in Carrier and Wei, arXiv:cond-mat/0403409), while its gaps are usually too narrow, and its spin splittings have had only one test against measurement (Sakano et al., arXiv:1205.3005)."}, "notes": ["The bands, and so the gap, were made self-consistent with spin–orbit coupling, with no atom moved.", "Coordinates of k are in the reciprocal axes of the conventional cell.", "The remaining notes are on the crystal's structure and ground state.", "The gap in r²SCAN is typically 20 to 30% too narrow, by our tests.", "With spin–orbit coupling a gap in r²SCAN is usually too narrow, so it needn't be nearer the real one than the gap without."], "structure": {"cell": {"a": 9.58, "c": 7.885}, "sites": [["Mg", "9d", 0.5465, 0, 0], ["Sn", "3a", 0, 0, 0], ["C", "3b", 0, 0, 0.5], ["C", "9e", 0.4536, 0, 0.5], ["O", "9e", 0.5884, 0, 0.5], ["O", "9e", 0.8655, 0, 0.5], ["O", "18f", 0.0113, 0.2122, 0.1902]], "relaxed_in": "r²SCAN", "starting_structure": "a calculated one from the Alexandria database"}, "values": {"r²SCAN_gap_without_the_coupling_eV": 4.36, "r²SCAN_gap_with_the_coupling_eV": 4.18, "valence_top_at": "near k = (0, 0.99, 0.06)", "conduction_bottom_at": "near k = (0, 0.99, 0.06)", "valence_spin_splitting_meV": 1, "conduction_spin_splitting_meV": 290}, "ground_state": {"method": "r²SCAN", "program": "dft", "energy_above_hull_meV_per_atom": 59, "magnetic_order": "none"}, "notes_on_the_results": {"notes": ["Without the coupling, neither edge is a threefold level that lies clear of the other bands, so no split-off energy is given.", "Spins at the valence edge: the band's two branches lie 1.4 meV apart. The edge is a valley away from the k-points at which time reversal makes them meet, so it has no linear coefficient.", "Spins at the conduction edge: the band's two branches lie 288 meV apart, with their spins along [0 0 1]. The edge is a valley away from the k-points at which time reversal makes them meet, so it has no linear coefficient. Of such points the band comes nearest to the edge at the zone-boundary point k = (0, 1, 0.5), 75 meV higher, near which its branches part by 2αk, with α of 0.46 eV Å along [0 0 1] and next to nothing across it."]}, "run_times": {"this_property": ["r²SCAN+SOC single point with band energies (20 atoms, 54 k-points, with a search for the band edges over many further k-points): 30 s on 16 vCPUs (AMD EPYC)."]}}